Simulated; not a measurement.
{"material": "amorphous Sc₀.₈Ba₀.₂O₁.₄ on InSb", "family": "amorphous insulators on silicon, germanium and other cubic channels", "design": {"channel": "InSb", "host": "Sc", "guest": "Ba", "share": 0.2, "nitrogen": 0}, "what": "one cell of amorphous Sc₀.₈Ba₀.₂O₁.₄", "formula": "Ba9Sc36O63", "method": "Quenched from the melt with the learned potential PET-MAD, which also gave the vibrations, and relaxed with its cell in r²SCAN (our DFT code). The gap with vibrations is from one snapshot, so its difference from the gap at rest is noisy. A gap is at Γ. It passes over one filled level for every 20 anions, and up to as many empty ones that are spread over fewer than ten atoms. Our DFT code is version 0.2.0, and VASP is version 6.6.1, in our patched build r10. PET-MAD gives forces in two ways, as the gradient of its energy and by a quicker direct prediction, which needn't agree with it. This cell was quenched with the gradient, and the glasses in the method's own check against measurements with the direct forces. The optical permittivity is from r²SCAN in VASP.", "check_against_measurements": {"summary": "This method failed its check, against internal photoemission from one group on 12 channels and photoemission from seven groups on silicon. Between channels, a change in the insulator's conduction edge over the channel's valence edge was 0.68 eV off (root mean square), where 0.5 was allowed and predicting no change gives 0.70. A change of insulator was 0.69 eV off for electrons, against 0.64, and 0.87 for holes, against 0.92. Without silica, both were about twice as far off as predicting no change. Against internal photoemission, the conduction edges of insulators other than silica lay 0.5 eV too low on silicon, on average, and 0.5 eV too high on germanium. Barriers for holes were 0.7 eV too high on average, and Al₂O₃'s and HfO₂'s on silicon 0.9 to 2.3 eV too high. Nine of the alloy channels weren't compared, SiGe among them. The channel's gap, which the barrier for electrons subtracts, is unchecked, as are the density, the permittivity and the bonds.", "properties": {}}, "caveats": ["By our own rule, a cell is partly crystallised if its cations' strongest Bragg peak is over half a perfect crystal's. Glassy ones have 0.15 to 0.4 of it, and some lie between.", "The hybrid's gaps of these glasses can miss those of real films by about 2 eV either way. Silica's is 9.9 eV against a measured 8.9 (Afanas'ev and Stesmans, 2000)."], "quench_ps": 13.8, "partly_crystallised": false, "density_g_cm3": 3.895, "optical_permittivity_zz": 3.776, "gap_ev": {"r2scan": 3.776, "hse06": 4.758, "dielectric_dependent_pbe0": 5.633, "dielectric_dependent_pbe0_with_vibrations": 5.447}, "cations": {"Ba": {"anions_around": 6.333, "median_bond_angstrom": 2.746}, "Sc": {"anions_around": 5.278, "median_bond_angstrom": 2.083}}, "largest_force_left_ev_angstrom": 0.023, "structure_from_learned_potential": {"lattice_angstrom": [[11.825, 0.0, 0.0], [0.0, 11.825, 0.0], [0.0, 0.0, 11.825]], "sites_fractional": [["Sc", 0.519, 0.5522, 0.0995], ["Ba", 0.9148, 0.1148, 0.5827], ["Sc", 0.3318, 0.3988, 0.9633], ["O", 0.907, 0.5676, 0.6153], ["Sc", 0.3007, 0.7034, 0.8839], ["O", 0.7084, 0.2168, 0.2063], ["Ba", 0.6059, 0.9261, 0.1939], ["Sc", 0.2435, 0.2164, 0.557], ["O", 0.2188, 0.5263, 0.8715], ["O", 0.7042, 0.3541, 0.3801], ["O", 0.5434, 0.3946, 0.1622], ["Sc", 0.7348, 0.8646, 0.7402], ["O", 0.4172, 0.6858, 0.7611], ["O", 0.8034, 0.8132, 0.581], ["O", 0.6877, 0.7732, 0.3437], ["O", 0.7175, 0.004, 0.3725], ["Sc", 0.8401, 0.4035, 0.6974], ["O", 0.7064, 0.8259, 0.909], ["Ba", 0.5478, 0.4031, 0.5311], ["Sc", 0.371, 0.9055, 0.4445], ["Ba", 0.2889, 0.7736, 0.1885], ["Sc", 0.8805, 0.3511, 0.3892], ["O", 0.9944, 0.9691, 0.3478], ["O", 0.191, 0.5796, 0.2203], ["Sc", 0.1214, 0.0325, 0.2424], ["O", 0.9818, 0.2812, 0.016], ["O", 0.2622, 0.9904, 0.3348], ["Sc", 0.5109, 0.0904, 0.6056], ["Sc", 0.0303, 0.5399, 0.273], ["O", 0.5127, 0.8022, 0.5154], ["O", 0.8113, 0.0204, 0.1156], ["O", 0.5865, 0.5886, 0.9396], ["O", 0.1803, 0.0284, 0.8582], ["O", 0.4754, 0.127, 0.1777], ["O", 0.3795, 0.9498, 0.6475], ["Sc", 0.553, 0.575, 0.7801], ["O", 0.8056, 0.7772, 0.1082], ["Sc", 0.4418, 0.2671, 0.7892], ["O", 0.6206, 0.9455, 0.6497], ["Sc", 0.6802, 0.1812, 0.3849], ["Sc", 0.145, 0.8829, 0.9506], ["O", 0.7856, 0.3759, 0.0727], ["O", 0.8237, 0.2398, 0.74], ["O", 0.9744, 0.8449, 0.9543], ["O", 0.2158, 0.3737, 0.0769], ["Sc", 0.0511, 0.477, 0.5642], ["Sc", 0.177, 0.5467, 0.0571], ["O", 0.3259, 0.8396, 0.9742], ["O", 0.0327, 0.366, 0.298], ["O", 0.631, 0.1893, 0.5422], ["O", 0.234, 0.7993, 0.4888], ["Sc", 0.7424, 0.6302, 0.5957], ["Sc", 0.7241, 0.6761, 0.9916], ["O", 0.6864, 0.588, 0.1491], ["O", 0.165, 0.3521, 0.6214], ["O", 0.9283, 0.3507, 0.5505], ["O", 0.392, 0.5715, 0.4607], ["O", 0.9821, 0.145, 0.1943], ["O", 0.3102, 0.2557, 0.4091], ["O", 0.9643, 0.7023, 0.2492], ["Sc", 0.9702, 0.7097, 0.0704], ["Sc", 0.3595, 0.1279, 0.3121], ["O", 0.4606, 0.0554, 0.4383], ["O", 0.9516, 0.4316, 0.8176], ["Sc", 0.2646, 0.4523, 0.7283], ["Sc", 0.2206, 0.9598, 0.7098], ["Sc", 0.9112, 0.4412, 0.985], ["O", 0.1, 0.5712, 0.4344], ["O", 0.6891, 0.4895, 0.6934], ["O", 0.1377, 0.7051, 0.0043], ["O", 0.6966, 0.1762, 0.9782], ["O", 0.1741, 0.574, 0.6456], ["O", 0.5535, 0.1436, 0.7725], ["Ba", 0.0706, 0.2293, 0.8214], ["Sc", 0.4891, 0.8179, 0.676], ["Sc", 0.6741, 0.8776, 0.4796], ["Sc", 0.2483, 0.6378, 0.507], ["O", 0.0114, 0.5254, 0.095], ["O", 0.8493, 0.508, 0.3007], ["O", 0.8722, 0.6162, 0.9528], ["Sc", 0.5198, 0.6795, 0.3851], ["O", 0.4647, 0.6171, 0.2385], ["O", 0.3606, 0.5605, 0.0288], ["O", 0.2751, 0.304, 0.8303], ["O", 0.6434, 0.5916, 0.4733], ["O", 0.3901, 0.2145, 0.6349], ["Sc", 0.7898, 0.6726, 0.2551], ["Ba", 0.3229, 0.0842, 0.0152], ["Ba", 0.0087, 0.79, 0.4503], ["Sc", 0.7103, 0.42, 0.2169], ["O", 0.4544, 0.2781, 0.9663], ["O", 0.1429, 0.0852, 0.6172], ["O", 0.217, 0.1697, 0.1964], ["O", 0.6389, 0.7151, 0.7118], ["O", 0.1859, 0.8075, 0.7876], ["O", 0.155, 0.9447, 0.1084], ["Sc", 0.5721, 0.238, 0.0917], ["Ba", 0.3328, 0.4359, 0.2854], ["O", 0.853, 0.1821, 0.3944], ["O", 0.8138, 0.0002, 0.8147], ["Ba", 0.0219, 0.6548, 0.7924], ["Sc", 0.0857, 0.2781, 0.1602], ["Sc", 0.8296, 0.9205, 0.9817], ["Sc", 0.8314, 0.2024, 0.0836], ["Sc", 0.7142, 0.1416, 0.8179], ["Sc", 0.8689, 0.049, 0.2806], ["O", 0.4488, 0.8335, 0.3141], ["O", 0.4426, 0.4378, 0.7488]]}, "structure_after_r2scan": {"lattice_angstrom": [[11.631, 0.051, 0.173], [0.051, 11.874, 0.261], [0.173, 0.261, 11.933]], "sites_fractional": [["Sc", 0.5186, 0.5537, 0.1], ["Ba", 0.9028, 0.1146, 0.589], ["Sc", 0.3374, 0.4022, 0.9622], ["O", 0.9079, 0.5729, 0.6159], ["Sc", 0.3032, 0.7039, 0.8907], ["O", 0.7122, 0.2153, 0.2061], ["Ba", 0.6076, 0.9331, 0.1946], ["Sc", 0.2401, 0.2189, 0.5598], ["O", 0.2162, 0.527, 0.8748], ["O", 0.6956, 0.3497, 0.3757], ["O", 0.5401, 0.3941, 0.1607], ["Sc", 0.7333, 0.864, 0.7371], ["O", 0.416, 0.6828, 0.7629], ["O", 0.8033, 0.8146, 0.5777], ["O", 0.687, 0.7757, 0.3414], ["O", 0.7145, 0.0042, 0.3703], ["Sc", 0.8382, 0.4054, 0.7002], ["O", 0.7072, 0.8249, 0.9052], ["Ba", 0.5526, 0.4055, 0.535], ["Sc", 0.3698, 0.9055, 0.4447], ["Ba", 0.2917, 0.7746, 0.1894], ["Sc", 0.8781, 0.3476, 0.3898], ["O", 0.9938, 0.9654, 0.3446], ["O", 0.1919, 0.5805, 0.2189], ["Sc", 0.1227, 0.0327, 0.2405], ["O", 0.99, 0.2854, 0.0164], ["O", 0.2628, 0.9924, 0.3356], ["Sc", 0.5077, 0.088, 0.6069], ["Sc", 0.0294, 0.5373, 0.2737], ["O", 0.5104, 0.7969, 0.5149], ["O", 0.8198, 0.0192, 0.1145], ["O", 0.5923, 0.5839, 0.9397], ["O", 0.1872, 0.0326, 0.8599], ["O", 0.4774, 0.1272, 0.1757], ["O", 0.3764, 0.9487, 0.6408], ["Sc", 0.5528, 0.573, 0.7839], ["O", 0.8009, 0.7759, 0.1041], ["Sc", 0.4373, 0.2647, 0.7898], ["O", 0.6154, 0.9412, 0.6451], ["Sc", 0.6739, 0.1778, 0.3865], ["Sc", 0.1489, 0.8859, 0.9537], ["O", 0.7836, 0.3737, 0.0645], ["O", 0.8199, 0.243, 0.7459], ["O", 0.9759, 0.8506, 0.9565], ["O", 0.2254, 0.3788, 0.0849], ["Sc", 0.0491, 0.4767, 0.5673], ["Sc", 0.1795, 0.5474, 0.0594], ["O", 0.3316, 0.8399, 0.9726], ["O", 0.0346, 0.364, 0.2998], ["O", 0.6366, 0.1835, 0.5473], ["O", 0.2334, 0.7943, 0.4811], ["Sc", 0.7429, 0.6333, 0.5958], ["Sc", 0.7249, 0.6756, 0.9901], ["O", 0.6865, 0.5848, 0.1482], ["O", 0.1641, 0.3528, 0.6287], ["O", 0.9219, 0.3556, 0.5502], ["O", 0.3962, 0.5669, 0.4602], ["O", 0.9824, 0.1495, 0.1953], ["O", 0.3059, 0.2528, 0.4089], ["O", 0.9598, 0.6988, 0.2471], ["Sc", 0.9697, 0.7096, 0.0695], ["Sc", 0.3583, 0.1296, 0.3104], ["O", 0.4661, 0.0571, 0.4364], ["O", 0.9527, 0.4339, 0.8144], ["Sc", 0.2602, 0.453, 0.734], ["Sc", 0.2194, 0.9651, 0.7134], ["Sc", 0.9165, 0.4429, 0.9828], ["O", 0.1012, 0.5671, 0.4329], ["O", 0.6861, 0.4907, 0.6931], ["O", 0.1408, 0.7081, 0.0058], ["O", 0.6992, 0.1689, 0.9807], ["O", 0.1725, 0.5738, 0.6441], ["O", 0.5453, 0.1342, 0.7765], ["Ba", 0.0667, 0.2256, 0.8211], ["Sc", 0.4863, 0.8152, 0.6741], ["Sc", 0.6709, 0.8763, 0.4766], ["Sc", 0.2484, 0.6339, 0.5021], ["O", 0.0117, 0.5233, 0.0974], ["O", 0.8463, 0.5019, 0.2966], ["O", 0.8781, 0.6191, 0.9524], ["Sc", 0.5208, 0.6808, 0.3832], ["O", 0.4657, 0.6225, 0.2368], ["O", 0.3629, 0.5671, 0.0216], ["O", 0.272, 0.3035, 0.8404], ["O", 0.6515, 0.5936, 0.471], ["O", 0.3875, 0.2162, 0.6369], ["Sc", 0.7848, 0.6685, 0.255], ["Ba", 0.3293, 0.0836, 0.0147], ["Ba", 0.004, 0.7844, 0.4473], ["Sc", 0.7107, 0.4154, 0.2125], ["O", 0.4608, 0.2803, 0.9628], ["O", 0.1368, 0.0893, 0.6216], ["O", 0.22, 0.1702, 0.1954], ["O", 0.6392, 0.7147, 0.7135], ["O", 0.1865, 0.8133, 0.7915], ["O", 0.1602, 0.9483, 0.1079], ["Sc", 0.5756, 0.2406, 0.089], ["Ba", 0.3337, 0.4356, 0.2897], ["O", 0.8503, 0.1797, 0.3968], ["O", 0.8108, 0.0004, 0.8063], ["Ba", 0.025, 0.661, 0.7879], ["Sc", 0.0901, 0.2822, 0.1612], ["Sc", 0.8264, 0.9205, 0.9809], ["Sc", 0.8373, 0.2006, 0.0819], ["Sc", 0.7085, 0.1392, 0.8211], ["Sc", 0.8677, 0.0507, 0.2815], ["O", 0.4488, 0.8348, 0.3152], ["O", 0.4393, 0.4374, 0.754]]}, "run_times": ["r²SCAN and HSE06 on the channel's crystal in our DFT code (8 atoms): 59 s on 16 vCPUs (AMD EPYC).", "melt and quench of the insulator on the channel with PET-MAD, 10 runs (280 atoms): 749 to 1,735 s each on 16 vCPUs (AMD EPYC, Intel Xeon).", "r²SCAN relaxation of the stack in our DFT code, 10 runs (280 atoms): 552 to 1,532 s each on 16 vCPUs (AMD EPYC, Intel Xeon).", "melt, quench and vibrations of the glass with PET-MAD, on its energy's gradient, 6 runs (108 atoms): 1,756 to 2,033 s each on 4 vCPUs (Intel Xeon).", "r²SCAN relaxation of the glass in our DFT code, 6 runs (108 atoms): 149 to 285 s each on 16 vCPUs (AMD EPYC, Intel Xeon).", "levels of the glass in our DFT code, once with HSE06 and twice with dielectric-dependent PBE0, 6 runs (108 atoms): 293 to 520 s each on 16 vCPUs (AMD EPYC, Intel Xeon)."]}